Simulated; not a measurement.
{"formula": "Rb2LiCmCl6", "space_group": "Fm-3m", "property": "electric field gradients and quadrupole couplings", "method": {"name": "r²SCAN+rVV10", "program": "dft", "known_error": "In our tests on 74 crystals, none a known magnet or with a U, 83 quadrupole couplings lay typically 10% from the measured ones, but small ones can be far off, and in four salts with nearly degenerate d orbitals Fe's Mössbauer splittings were mostly 1.6 to 3 times too large."}, "notes": ["The gradients are for atoms at rest. Vzz is the tensor's principal value of largest size. A coupling is the size of eQVzz/h, for the isotope's tabulated quadrupole moment Q (Stone, IAEA, INDC(NDS)-0833, 2021).", "Spin–orbit coupling is left out, which can move the gradients at and beside Cm. In our tests it moved some heavy elements' by next to nothing, and Bi's in Bi₂Se₃ by over half.", "The gradients are those of the magnetic state, whose order, uneven filling of the orbitals or slight distortion can give a site a gradient or an asymmetry that the structure's symmetry forbids. Where it makes a site's atoms differ, the largest is given. An NQR line leaves out the hyperfine field of that order, which would split it.", "The remaining notes are on the crystal's structure and ground state.", "Nearly all the compounds of Cm from which the hull is built are copies of like elements' compounds, so a missing competing phase is likelier than usual.", "The gap of a halide in r²SCAN+rVV10 is typically 25 to 35% too narrow, by our tests.", "With spin–orbit coupling a gap in r²SCAN+rVV10 is usually too narrow, so it needn't be nearer the real one than the gap without.", "r²SCAN+rVV10 can choose the wrong magnetic order, or give one to a crystal that really has none."], "caution": "The crystal's structure or ground state is in some doubt; see the notes after the results.", "structure": {"cell": {"a": 10.364}, "sites": [["Rb", "8c", 0.25, 0.25, 0.25], ["Li", "4a", 0, 0, 0], ["Cm", "4b", 0.5, 0.5, 0.5], ["Cl", "24e", 0.2423, 0, 0]], "relaxed_in": "r²SCAN+rVV10", "starting_structure": "a guess, made by putting other elements into another crystal's structure, with its cell estimated from like compounds, by learned potentials and a fit to DFT's volumes"}, "values": {"sites": {"Rb": {"Vzz_1e21_V_per_m2": 0.0}, "Li": {"Vzz_1e21_V_per_m2": 0.0}, "Cm": {"Vzz_1e21_V_per_m2": 0.0}, "Cl": {"Vzz_1e21_V_per_m2": 3.03, "asymmetry": 0.0, "Vzz_axis": "along ⟨100⟩ (along its bonds to Cm and Li)", "isotope": "35Cl", "quadrupole_coupling_size_MHz": 5.98, "highest_NQR_line_MHz": 2.99}}}, "ground_state": {"method": "r²SCAN+rVV10", "program": "dft", "energy_above_hull_meV_per_atom": 33, "magnetic_order": "ferromagnetic", "kind_of_order_is_decided_in_this_method": false}, "notes_on_the_results": {"notes": ["Among the atoms of Cl, Vzz lies along 3 different directions.", "By Löwdin's projections, Cl's p orbital along the axis of Vzz holds 1.81 electrons, and the two across it 1.89 each on average. These counts move charge from anions to cations, so they compare only between sites with like neighbours, and to about 0.03 electron. In our tests an imbalance of under 0.2 electron followed the gradient poorly.", "The remaining notes are on the crystal's structure and ground state.", "The magnetic order is undecided, since the lowest states are too close to rank with confidence. The spins lie 7.3 Å or more apart and hardly couple, so they would be paramagnetic at all but the lowest temperatures."]}, "run_times": {"this_property": ["r²SCAN+rVV10 single point with electric field gradients (10 atoms, 6×6×6 k-mesh, spin-polarised): 41 s on 4 vCPUs (Intel Xeon).", "r²SCAN+rVV10 single point (10 atoms, 6×6×6 k-mesh, spin-polarised): 58 s on 4 vCPUs (Intel Xeon).", "Together these used 6.6 vCPU-minutes."]}}